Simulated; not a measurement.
{"formula": "MgSn(BO3)2", "space_group": "R-3", "property": "point defect", "of": {"defect": "Sn vacancy"}, "method": {"name": "r²SCAN supercell at one k-point, searched from several starting structures in PBEsol, corrected for its size, and set against HSE06's band edges", "program": "VASP 6.6.1, with our DFT code for the band edges and the permittivity, and pydefect 0.10.1 for the correction", "known_error": "This sort of defect wasn't checked systematically, but donors' levels deeper than 0.1 eV were 0.4 eV from measured ones on average, and anion vacancies' 0.6 eV; formation energies were 0.5 eV off for Schottky and Frenkel pairs, nearly all in halides, and a like calculation of neutral oxygen vacancies was 0.8 eV off."}, "notes": ["Charges from +4 to −4 were calculated, in a supercell of 110 atoms whose images lie 10.3 Å apart. There, at one mean-value k-point, away from Γ, VASP relaxed 69 defect structures with PBEsol, and then, with r²SCAN, the best at each charge that the defect held. A relaxation stops, often at its first step in the second functional, once it is predicted to gain under 4 meV more in the first or 8 meV in the second, and that gain is counted. One that runs out of steps may have up to 50 meV left. The size correction (after Kumagai and Oba) uses a static permittivity of 7.4 to 8.4 by axis.", "Each charge's spin was chosen at a k-point that splits degenerate levels, and in PBEsol unless another came close there, so a higher one may be the true one. Only the nearest neighbours are listed, so longer bonds may be left out.", "The remaining notes are on the crystal's structure and ground state.", "The gap in r²SCAN is typically 20 to 30% too narrow, by our tests."], "caution": "Some of these results are doubtful; see the notes after them.", "values": {"stable_charges": null, "transition_levels": null, "formation_energy_with_fermi_level_at_valence_band_top_eV": null, "formation_energy_with_fermi_level_in_mid_gap_eV": null}, "structure": {"cell": {"a": 4.715, "c": 14.937}, "sites": [["Mg", "3a", 0, 0, 0], ["Sn", "3b", 0, 0, 0.5], ["B", "6c", 0, 0, 0.248], ["O", "18f", 0.0024, 0.2932, 0.2485]], "relaxed_in": "r²SCAN", "starting_structure": "a calculated one from the Materials Project"}, "ground_state": {"method": "r²SCAN", "program": "our DFT code", "energy_above_hull_meV_per_atom": 0, "magnetic_order": "none"}, "notes_on_the_results": {"notes": ["The band edges are HSE06's, by our DFT code, 5.8 eV apart. Aligned by the mean electrostatic potential, HSE06's valence-band top lies 0.89 eV below r²SCAN's, and its conduction-band bottom 0.25 eV above r²SCAN's, whose gap is 4.70 eV with the supercell's settings. These values leave out spin–orbit coupling, which hardly changes the ground state's gap. Unless it is said below, a deep level stays put while those edges move, so its depth changes by that edge's shift.", "The defect's levels aren't settled, since at a charge of −1 a run didn't finish or didn't settle.", "The study goes on without counting those runs of the defect, so none of the numbers below is settled. As the Fermi level rises through the gap, the defect's charge goes from +1 to 0, then −1, then −2, then −3, then −4. (+1/0) lies 1.36 eV above the valence-band top and 4.48 eV below the conduction-band bottom. (0/−1) lies 2.22 eV above the valence-band top and 3.62 eV below the conduction-band bottom. (−1/−2) lies 2.69 eV above the valence-band top and 3.15 eV below the conduction-band bottom. (−2/−3) isn't settled: it comes out 2.72 eV above the valence-band top and 3.12 eV below the conduction-band bottom, but would move towards the trapped hole's level by as much as that one is too deep. The crossing (−2/−4) doesn't depend on that, and lies 3.50 eV above the valence-band top. (−3/−4) lies 4.28 eV above the valence-band top and 1.56 eV below the conduction-band bottom: its hole traps itself on a single O (one with 1 B and 1 Mg neighbours). That comes from the closed shell's own orbital, counted from the band edge, which avoids the self-interaction that spreads such a carrier. This level moves with that edge, so HSE06's shift is no part of its depth.", "At a charge of −4, its 6 nearest O (at first 2.07 Å away) move about 0.25 Å outwards. At a charge of −2, with two unpaired electrons and 75% of the atoms' spin on six O, its 6 nearest O (at first 2.07 Å away) move about 0.2 Å outwards. At a charge of −1, with three unpaired electrons and 75% of the atoms' spin on six O, its 6 nearest O (at first 2.07 Å away) move about 0.2 Å outwards. At a charge of 0, with four unpaired electrons and 75% of the atoms' spin on six O, its 6 nearest O (at first 2.07 Å away) move about 0.15 Å outwards. At a charge of +1, with one unpaired electron and 74% of the atoms' spin on two O, one O atom nearby moves 2.0 Å, into the empty site, and then has 2 O at 1.45 to 1.52 Å, while one other O atom moves 1.2 Å towards the site. At a charge of −3 the defect has the trapped hole. 79% of its orbital is on one O, with 12% on another O nearby. The first O's bond to B, of 1.29 Å, lengthens by 0.07 Å, and its bond to Mg, of 1.90 Å, lengthens by 0.14 Å.", "Formation energy, not settled: 7.63 eV with the Fermi level in mid-gap (7.40 eV at the valence-band top and −2.69 eV at the conduction-band bottom), under the conditions of growth that favour the defect most, with a chemical potential, counted from the element at 0 K, of −3.63 eV for Sn, in equilibrium with O₂ gas at 1000 K and 1 bar, solid Mg₂B₂O₅ from the Materials Project and solid MgB₄O₇ from the Materials Project. Under the conditions that favour it least, it costs 3.63 eV more. Where the energy is below zero, the defect would form until it had moved the Fermi level.", "At a charge of −1 the defect can capture an electron from the conduction-band bottom, which frees 3.15 eV. Its luminescence isn't settled, since its levels aren't, so these numbers are only for information. The atoms then move, by 0.7 amu^½ Å in mass-weighted distance, and give 0.51 eV to phonons, so the emission peaks at 2.64 eV. Of that relaxation, 0.34 eV is the correction for the cell's size, mostly for the ions' polarisation beyond it. The motion and its forces are only those within the cell. By the forces that set off that motion, the phonons' mean energy is 113 meV, and so the Huang–Rhys factor is 4.5. That makes the band 0.57 eV wide at half its height in the cold, and 0.57 eV at 300 K. The two states' parabolas cross 3.4 eV up, which is the classical barrier to capture without light. Any error in HSE06's gap passes into these energies.", "At a charge of −1 and −2 at least one starting structure didn't settle, or rearranged the whole cell, and is left out. At a charge of −2 or above, the vacancy's holes can bond the anions around it in many ways. So further starting structures brought those anions together, or moved one towards the empty site. The most promising new structures, if any, were also relaxed in r²SCAN, and count where it finds them clearly lower. A still lower one isn't ruled out.", "These further numbers aren't settled. A state at a charge of +3 isn't counted, since this method can't put a further, loosely held hole on the same footing as the trapped first one. If it is counted, then by r²SCAN's own states, at +4, +3, +2, +1, 0, −1, −2, −3 and −4, without the trapped one, (+3/+1) lies 0.82 eV above the valence-band top."]}, "run_times": {"this_property": ["Our DFT code, r²SCAN single point (10 atoms, 100 k-points): 6 s on 4 vCPUs (AMD EPYC).", "Our DFT code, HSE06 single point with band energies (10 atoms, 4×4×4 k-mesh, bands at 1 k-point): 15 s on 16 vCPUs (AMD EPYC).", "Our DFT code, r²SCAN single point with band energies (10 atoms, 200 k-points, bands at 4 k-points): 8 s on 4 vCPUs (AMD EPYC).", "Our DFT code, r²SCAN DFPT Γ-point phonons, permittivity and Born charges with their ground state (10 atoms, 100 k-points, further k-points of its own for the field's response): 16 s on 16 vCPUs (AMD EPYC).", "pydefect, finite-size charge corrections, 73 runs: 2 to 6 s each on 4 vCPUs, summing to 3.1 min.", "Its runs, timed or not, include those on the perfect crystal, and any on an element, but not those behind its hull of competing phases."]}}